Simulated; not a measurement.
{"formula": "Gd2Fe17C3", "space_group": "R-3m", "property": "relaxed structure and formation energy", "method": {"name": "r²SCAN", "program": "dft", "known_error": "On magnetic metals in our tests, it missed measured formation enthalpies by 0.08 eV per atom and volumes by 2% on average. Its competing phases and elements may have used any of our builds. Put on one zero, their energies agreed within 0.13 meV per atom in nine of ten, but about one magnetic run in fifty ended in another state."}, "notes": ["A learned potential took the relaxation's first steps, and DFT finished it. No distortion of lower symmetry was looked for, except any that an order of spins or orbitals brings, so the crystal may be unstable against one.", "The hull is built from a list of measured and predicted phases of these elements, in the same method. Most of those were relaxed by a learned potential and then loosely by DFT, which in a few left the potential's cell as it was.", "In our tests the cohesive energies of 22 transition metals missed by 0.4 eV per atom on average, and a compound carries its elements' errors in proportion.", "The states at the Fermi level are averaged over about 0.1 eV.", "A label such as Fe1 counts that element's sites, in the structure's order.", "Our list of phases has no other structure of this formula, so none was compared.", "r²SCAN puts the magnetic metals Cr, Fe and Co too low in energy beside many of their compounds, so one that has been made can seem unstable, most of all where that element is among its competing phases. In our tests, the formation energies of CoSb, Co₂P, Zr₂Co, HfCo₂, FeGe, FeSi and Cr₃Si lay about 0.1 to 0.2 eV per atom above measured ones, but those of Pt's alloys with Cr or Fe (CrPt₃, FePt, FePt₃ and Fe₃Pt) lay about as far below.", "r²SCAN can give a metal moments that are too large, or that the real one lacks, and can choose the wrong order."], "values": {"formation_energy_eV_per_atom": -0.047, "energy_above_hull_meV_per_atom": 37, "cohesive_energy_eV_per_atom": 5.06, "band_gap_eV": 0.0, "states_at_fermi_level_per_eV_per_atom": 0.5, "unenhanced_sommerfeld_coefficient_mJ_per_K2_per_mol_of_atoms": 1.17, "density_g_per_cm3": 7.81, "volume_Å3_per_atom": 12.57, "magnetic_order": "ferrimagnetic", "kind_of_order_is_decided_in_this_method": true, "net_moment_μB_per_formula_unit": 27.7, "dimensions_of_bonding": 3, "is_polar": false, "nearest_neighbours_Å": {"Fe–C": 1.89, "Fe–Fe": 2.4, "Gd–C": 2.52}, "neighbours": {"Gd": "3 C at 2.52 Å and 19 Fe at 3.08 to 3.36 Å", "Fe1": "13 Fe (1 at 2.40, 6 at 2.67 and 6 at 2.75 Å) and 1 Gd at 3.08 Å", "Fe2": "10 Fe (4 at 2.46, 4 at 2.50 and 2 at 2.67 Å) and 2 Gd at 3.34 Å", "Fe3": "1 C at 1.89 Å, 10 Fe at 2.46 to 2.75 Å and 2 Gd at 3.15 Å", "Fe4": "1 C at 1.93 Å, 9 Fe at 2.50 to 2.70 Å and 3 Gd (1 at 3.17, 1 at 3.19 and 1 at 3.36 Å)", "C": "4 Fe (2 at 1.89 and 2 at 1.93 Å) and 2 Gd at 2.52 Å [CFe₄Gd₂ octahedron]"}, "shortest_distances_of_other_pairs_Å": {"Gd–Gd": 3.98}, "lowest_mixture_of_other_formulas": [{"formula": "Fe", "share_of_atoms": 0.773}, {"formula": "Gd4C7", "space_group": "P2_1/c", "share_of_atoms": 0.125, "formation_energy_eV_per_atom": -0.361, "structure_is_from": "our own calculations"}, {"formula": "Gd4C5", "space_group": "Pbam", "share_of_atoms": 0.102, "formation_energy_eV_per_atom": -0.376, "structure_is_by_analogy": true}], "energy_above_that_mixture_meV_per_atom": 37}, "structure": {"cell": {"a": 8.737, "c": 12.545}, "sites": [["Gd", "6c", 0, 0, 0.3415], ["Fe", "6c", 0, 0, 0.0958], ["Fe", "9d", 0.5, 0, 0.5], ["Fe", "18f", 0.2835, 0, 0], ["Fe", "18h", 0.1623, 0.8377, 0.1795], ["C", "9e", 0.5, 0, 0]], "relaxed_in": "r²SCAN", "before_relaxation": {"source": "a calculated one from the Materials Project", "space_group": "R-3m", "cell": {"a": 8.667, "c": 12.467}, "sites": [["Gd", "6c", 0, 0, 0.339], ["Fe", "6c", 0, 0, 0.0946], ["Fe", "9d", 0.5, 0, 0.5], ["Fe", "18f", 0.2845, 0, 0], ["Fe", "18h", 0.1634, 0.8366, 0.1814], ["C", "9e", 0.5, 0, 0]]}}, "notes_on_the_results": {"notes": ["Through its 3 C, Gd shares corners with 3 Gd (Gd–C–Gd 180°). That count leaves out Fe.", "The formation energy is relative to ferromagnetic hcp Gd, ferromagnetic bcc Fe and graphite.", "The relaxed crystal is itself among the listed phases, one from the Materials Project, and the Materials Project or the COD lists a sample in its space group."]}, "run_times": {"relaxation_and_ground_state": ["r²SCAN single point, 36 runs (spin-polarised): from 20 s (22 atoms, 50 k-points) to 5.0 min (22 atoms, 175 k-points, light settings) on 4 vCPUs, summing to 65 min.", "r²SCAN single point, 45 runs (spin-polarised): from 12 s to 88 s (both of those: 22 atoms, 175 k-points, light settings) on 16 vCPUs, summing to 27 min.", "r²SCAN single point, 7 runs (spin-polarised, light settings): from 3 s (44 atoms, 98 k-points) to 6 s (22 atoms, 175 k-points) on one H100 GPU, summing to 33 s.", "r²SCAN relaxation (22 atoms, 175 k-points, spin-polarised, 6 steps): 2.3 min on 4 vCPUs (Intel Xeon 6975P-C).", "r²SCAN relaxation (22 atoms, 175 k-points, spin-polarised, 6 steps): 25 s on 16 vCPUs (AMD EPYC).", "r²SCAN single point (22 atoms, 175 k-points, spin-polarised, light settings): 3.8 min on 32 vCPUs (AMD EPYC).", "r²SCAN single point, 3 runs (22 atoms, 175 k-points, spin-polarised, light settings): 3.8 to 40 min each on 4 vCPUs, summing to 83 min.", "r²SCAN single point, 3 runs (22 atoms, 175 k-points, spin-polarised, light settings): 73 s to 7.3 min each on 16 vCPUs, summing to 12 min.", "r²SCAN single point with band energies (22 atoms, 400 k-points, bands at 98 k-points, spin-polarised): 36 s on 16 vCPUs (AMD EPYC).", "Together these used 23 vCPU-hours and 33 s of an H100."]}}